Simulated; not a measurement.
{"formula": "Mg2CdTe3", "space_group": "Cc", "property": "spin–orbit splittings at the band edges", "method": {"name": "r²SCAN with spin–orbit coupling", "program": "dft", "known_error": "In our tests on 11 semiconductors with no atom heavier than tellurium, r²SCAN's split-off energies were typically 5% under the measured ones (in Carrier and Wei, arXiv:cond-mat/0403409), while its gaps are usually too narrow, and its spin splittings have had only one test against measurement (Sakano et al., arXiv:1205.3005)."}, "notes": ["The bands, and so the gap, were made self-consistent with spin–orbit coupling, with no atom moved.", "The remaining notes are on the crystal's structure and ground state.", "The gap in r²SCAN+rVV10 is typically 20 to 30% too narrow, by our tests.", "With spin–orbit coupling a gap in r²SCAN+rVV10 is usually too narrow, so it needn't be nearer the real one than the gap without."], "structure": {"cell": {"a": 7.914, "b": 13.713, "c": 7.921, "beta": 109.45}, "sites": [["Mg", "4a", 0, 0.0831, 0], ["Mg", "4a", 0.0017, 0.2495, 0.5001], ["Cd", "4a", 0.0016, 0.4161, 1.0007], ["Te", "4a", 0.3733, 0.0853, 0.122], ["Te", "4a", 0.3748, 0.2524, 0.6272], ["Te", "4a", 0.3806, 0.4166, 0.1272]], "relaxed_in": "r²SCAN+rVV10", "starting_structure": "a calculated one from the Alexandria database"}, "values": {"r²SCAN_gap_without_the_coupling_eV": 2.45, "r²SCAN_gap_with_the_coupling_eV": 2.19, "valence_top_at": "Γ", "conduction_bottom_at": "Γ", "valence_spin_splitting_meV": 0, "valence_spin_splitting_coefficient_α_eV_Å": "under 0.05", "conduction_spin_splitting_meV": 0, "conduction_spin_splitting_coefficient_α_eV_Å": "under 0.05"}, "ground_state": {"method": "r²SCAN+rVV10", "program": "dft", "energy_above_hull_meV_per_atom": 2, "magnetic_order": "none"}, "notes_on_the_results": {"notes": ["Without the coupling, the valence edge at Γ has three levels within 11 meV. With it, the second pair of levels there lies 5.3 meV lower than the first, and the third 547 meV lower. The closest fit to one threefold level has a split-off energy of 544 meV. That doesn't count as a value, since without the coupling another level lies 520 meV lower, and the coupling here may be strong enough to mingle the two.", "Without the coupling, the conduction edge isn't a threefold level that lies clear of the other bands, so it gets no split-off energy.", "Spins at the valence edge: the band's two branches lie within 1 meV of each other. Near Γ they have no splitting that is linear in k, or one with a coefficient under 0.05 eV Å. The fit gives about 0.033, which is too small to be resolved here.", "Spins at the conduction edge: the band's two branches lie within 1 meV of each other. Near Γ they have no splitting that is linear in k, or one with a coefficient under 0.05 eV Å. The fit gives about 0.031, which is too small to be resolved here."]}, "run_times": {"this_property": ["r²SCAN single point, 2 runs (12 atoms): 36 s (3×3×3 k-mesh) and 56 s (96 k-points) on 4 vCPUs (Intel Xeon Platinum 8488C).", "r²SCAN single point with band energies, 2 runs (12 atoms, 3×3×3 k-mesh): 12 s (bands at 5 k-points) and 37 s (bands at 80 k-points) on 4 vCPUs (AMD EPYC 9R45).", "r²SCAN+SOC single point with band energies (12 atoms, 3×3×3 k-mesh, with a search for the band edges over many further k-points): 66 s on 16 vCPUs (AMD EPYC).", "Together these used 27 vCPU-minutes."]}}